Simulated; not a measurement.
{"film": "amorphous In–Zn oxide (In:Zn = 5:1)", "defect": "one added H", "method": "Plane-wave PAW DFT in VASP 6.6.1, with the potentials In_d, Ga_d_GW, Zn, O and H, at 450 eV, in a periodic amorphous cell of about 72 metal atoms, made self-consistent at the one k-point (¼, ¼, ¼). Each run begins with a rough one in PBEsol, which in a charged cell gives a BRMIX warning, as it starts from neutral atoms. Every run is a single point at a structure that r²SCAN relaxed in our DFT code, in a cell that a learned potential had quenched. A defect's structure is a minimum from a search about one site. It needn't be the lowest there, nor its charge the stable one. The cell has one defect for about 100 O, and a uniform background cancels any charge. Its O are matched to the perfect film's by the least movement, which also names any vacant site, and a distance from the defect is from the nearest of that site and its H. r²SCAN and LAK are meta-GGAs, and HSE06 is a screened hybrid. A shift is a core electron's binding energy, as XPS sees it, less its element's mean in the perfect cell. An initial-state shift has no hole, and is that of the depth of r²SCAN's 1s level, for the metals too. A shift with the hole comes from the cost in total energy of taking an electron from one atom's O 1s, In 3d, Ga 2p or Zn 2p shell and out of the cell, while the valence electrons relax, without spin, and the atoms and the other core electrons are held. That cost less the 1s level's depth is set against its mean over eight O, or two atoms of that metal, drawn at random from the perfect cell, and the difference is added to the initial-state shift. A defect's cell is aligned with the perfect one on the levels of the half of the atoms that lie furthest from the defect. The atoms described are any hydroxyl's O, the nearest metal to any H on metal and, where electrons are trapped, the nearby metal or pair of metals whose spheres gain most s electrons in r²SCAN. Beside an H, those must also match the metals that hold the electrons in our DFT code. If that leaves no O or no metal, the most changed one is added, which is that within 4 Å whose 1s level the defect moves most, up or down. In, Ga and Zn count as bonded to O within 2.65, 2.35 and 2.5 Å, and to H within 2.45, 2.2 and 2.25, and H to O within 1.3.", "film's_making": "The film is modelled by 7 cubic, periodic and stoichiometric cells of 174 atoms, with no surface and no hydrogen of their own. A learned potential cooled each from a melt, at 30 K/ps from 1,900 to 700 K, at no pressure. Most compositions were cooled more slowly, but those like this one then tend to crystallise. 1 more of this film's cells was dropped for beginning to crystallise. r²SCAN relaxed the cells to zero pressure, though a cube keeps a shear stress of about 1 GPa, and aged them: it put a vacancy (neutral, and +2) or a proton at each O, or a hydride beside each metal atom, relaxed, undid that and relaxed again, and kept any form that was over 0.04 eV lower with no O–O or metal–metal bond. A wider search can still find lower ones. A sputtered or ALD film isn't made so, and its structure may differ.", "known_errors": "An initial-state shift can have the wrong sign beside a defect: in our first 450 or so defects, r²SCAN's hole added 0.4 to 1.0 eV at a hydroxyl, and took 0.3 to 1.0 eV from a metal with trapped electrons, 0.2 ± 0.1 from a hydride's metal and 0.1 ± 0.2 from an O beside a vacancy. Beside a charged defect that was alone, with no free carriers, the shifts would be roughly 0.2 eV higher for each positive charge and lower for each negative one, which can be 100% of them, and that isn't added. The few drawn atoms leave the zero of the shifts with a hole unsure by about 0.04 eV, or 8% of a shift of 0.5 eV. In five defects' cells, a cutoff of 600 eV or four k-points moved r²SCAN's shifts by at most 0.01 eV, or 2% of their mean size. Between gases, such shifts were within about 5% of those of PySCF with all electrons, though each metal had only two or three gases. No larger cell was tried, and no second code has repeated a film.", "lab_check": "Against hydroxyls' measured O 1s shifts in eight crystalline hydroxides and oxyhydroxides, r²SCAN's were 14% (0.16 eV) off on average, mostly too small, which passes our bar of 25%. LAK's and HSE06's were 12% off. In amorphous InGaZnO₄, ZnGa₂O₄ and ZnAl₂O₄, seven separations of O 1s from a metal's line, less the same in that metal's own oxide, were 92% (0.23 eV) off in r²SCAN, which misses that bar, though the sources themselves scatter by 0.1 to 0.3 eV. The shifts of metal–metal bonds in GaSe and InSe had the right sign and were 33% too small, but are too few for a test. No shift at a vacancy or a hydride was checked.", "series": "XPS shifts: added H atoms in amorphous In–Zn oxide (In:Zn = 5:1)", "cell": {"name": "cell 6, site 133", "atoms_with_no_defect": "In60 Zn12 O102", "side_Å": 13.24, "film's_density_g/cm³": 6.63}, "charge": "−1", "hydrogen_is": "H on metal", "atoms_within_4_Å_of_the_defect_or_described_below,_by_their_numbers_in_this_cell,_xyz_in_Å": "H 174: 0.00 0.00 0.00; In 31: 0.80 -1.47 0.80; In 12: -0.39 0.55 -1.76; O 87: -1.24 -2.21 0.66; O 168: 0.93 -0.05 2.50; O 116: 0.32 2.37 -1.31; O 122: -2.39 1.00 -0.85; O 133: 2.75 -0.63 0.42; O 129: -0.62 -1.45 -2.44; O 96: 1.62 0.16 -2.53; O 109: -2.46 0.33 1.82; In 0: -2.97 -0.84 0.06; O 75: 1.20 -2.76 -0.93; In 21: -0.73 1.03 3.02; Zn 63: 2.72 0.80 1.81; In 15: -0.98 -3.18 -1.23; In 26: -2.66 2.29 0.92; O 151: -1.03 2.81 2.11; O 73: 3.10 2.08 0.16; In 16: 3.56 0.44 -1.30; In 30: 1.69 -1.87 -3.01; O 171: 1.77 -2.64 2.33", "about_this_form": ["This form came from a search for H on metal, which usually isn't the lowest at this charge: in r²SCAN a hydroxyl beside a metal–metal bond is often lower."], "atoms": [{"line": "O 1s of atom 116", "is": "the most changed O within 4 Å", "neighbours_(and_how_many_O_each_metal_has)": "In at 2.01 Å (5 O), In at 2.02 Å (6 O), In at 2.08 Å (6 O)", "from_the_defect_Å": 2.73, "in_the_perfect_film": "In at 2.00 Å (5 O), In at 2.08 Å (6 O), In at 2.12 Å (6 O)", "moved_from_there_Å": 0.3, "initial-state_shift_in_r²SCAN_eV": -0.83, "of_which_the_change_from_the_perfect_film_eV": -0.41, "shift_with_the_hole_eV": {"r²SCAN": -0.63, "LAK": -0.67, "HSE06": -0.66}}, {"line": "In 3d of atom 31", "is": "the nearest metal to an H on metal", "neighbours": "O at 2.16, 2.16, 2.17, 2.20 and 2.22 Å; H at 1.85 Å; nearest metal Zn at 3.08 Å", "from_the_defect_Å": 1.85, "in_the_perfect_film": "O at 2.08, 2.10, 2.11, 2.17 and 2.18 Å; nearest metal Zn at 3.04 Å", "moved_from_there_Å": 0.15, "initial-state_shift_in_r²SCAN_eV": -0.16, "of_which_the_change_from_the_perfect_film_eV": -0.37, "shift_with_the_hole_eV": {"r²SCAN": -0.34, "LAK": -0.37, "HSE06": -0.35}}], "other_atoms_within_4_Å": {"columns": "the atom (and its neighbours), its distance from the defect in Å, its initial-state shift in r²SCAN, and the change in that from the perfect film, in eV", "rows": ["In 12 (5 O and 1 H, was 5 O) 1.88 -0.69 -0.46", "O 87 (In4) 2.62 -0.11 -0.29", "O 168 (In2Zn2) 2.67 0.20 -0.28", "O 122 (In4) 2.73 0.09 -0.17", "O 133 (In3Zn) 2.85 -0.19 -0.28", "O 129 (In4) 2.90 -0.32 -0.17", "O 96 (In4) 3.00 -0.41 -0.17", "O 109 (In4) 3.07 0.11 -0.01", "In 0 (6 O) 3.09 -0.08 0.01", "O 75 (In4) 3.15 0.15 -0.17", "In 21 (5 O) 3.27 0.11 -0.01", "Zn 63 (5 O) 3.37 0.27 -0.03", "In 15 (6 O) 3.55 -0.29 -0.03", "In 26 (5 O) 3.63 -0.07 -0.04", "O 151 (In2Zn) 3.66 -0.24 -0.03", "O 73 (In3Zn) 3.74 0.08 -0.07", "In 16 (6 O) 3.81 -0.02 -0.08", "In 30 (7 O) 3.93 0.19 -0.05", "O 171 (In3Zn) 3.94 -0.03 -0.13"]}, "initial-state_shifts_in_r²SCAN_of_the_cell's_102_O": {"mean_change_from_the_perfect_film_of_the_12_within_4_Å_eV": -0.18, "greatest_eV": {"here": 0.62, "at_the_same_sites_in_the_perfect_film": 0.65}, "number_over_+0.8_eV": {"here": 0, "at_the_same_sites_in_the_perfect_film": 0}}, "rough_addition_to_the_shifts_beside_the_defect_if_it_were_alone,_with_no_background_or_free_carriers,_as_a_point_charge_in_the_film's_calculated_static_permittivity_eV": -0.16, "mean_seconds_for_one_hole_on_16_vCPUs,_with_the_last_two_starting_from_r²SCAN's_orbitals": {"the start in PBEsol": 259, "r²SCAN": 409, "LAK": 614, "HSE06": 2732}, "run_times": ["r²SCAN ground state, with core levels and field gradients, in VASP, 2 runs (174 to 175 atoms): 562 to 717 s each on 16 vCPUs (AMD EPYC, Intel Xeon).", "single points with a core hole in r²SCAN, then LAK, then HSE06, in VASP, 2 runs (175 atoms): 3,695 to 4,337 s each on 16 vCPUs (AMD EPYC, Intel Xeon).", "LAK ground state, with core levels and field gradients, in VASP (175 atoms): 666 s on 16 vCPUs (AMD EPYC).", "HSE06 ground state, with core levels and field gradients, in VASP (175 atoms): 3,220 s on 16 vCPUs (Intel Xeon)."]}